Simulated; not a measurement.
{"formula": "Rb2SnO3", "space_group": "Cmcm", "property": "band gap", "method": {"name": "HSE06, without phonons or spin–orbit coupling, but for the values that name the coupling", "program": "dft", "known_error": "In our tests on 31 oxides and halides of Zn, Cd, Ga, In, Ge, Sn or Sb, HSE06's gap was nearly always narrower than the measured one, by 0.55 eV on average."}, "notes": ["The change that spin–orbit coupling makes to the gap is from HSE06 made self-consistent with it."], "structure": {"cell": {"a": 10.663, "b": 7.472, "c": 5.767}, "sites": [["Rb", "8g", 0.1607, 0.1424, 0.25], ["Sn", "4c", 0, 0.5862, 0.25], ["O", "4c", 0, 0.8453, 0.25], ["O", "8e", 0.3746, 0, 0]], "relaxed_in": "r²SCAN", "starting_structure": "a calculated one from the Open Quantum Materials Database"}, "values": {"band_gap_eV": 3.93, "gap_type": "direct", "valence_top_at": "Γ", "conduction_bottom_at": "Γ", "least_direct_gap_eV": 3.93, "band_gap_with_spin_orbit_eV": 3.94, "least_direct_gap_with_spin_orbit_eV": 3.94}, "ground_state": {"method": "r²SCAN", "program": "dft", "energy_above_hull_meV_per_atom": 0, "band_gap_eV": 2.97, "band_gap_with_spin_orbit_eV": 2.97, "magnetic_order": "none"}, "run_times": {"this_property": ["HSE06 single point with band energies (12 atoms, 36 k-points, bands at 4 k-points): 9 s on 16 vCPUs (AMD EPYC).", "HSE06 single point (12 atoms, 3×3×3 k-mesh): 6 s on 16 vCPUs (AMD EPYC).", "HSE06+SOC single point (12 atoms, 3×3×3 k-mesh): 31 s on 16 vCPUs (AMD EPYC).", "Together these used 12 vCPU-minutes."]}}